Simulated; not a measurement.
{"formula": "BaPb5S6", "space_group": "C2/m", "property": "lattice thermal conductivity", "of": {"temperature_K": 600}, "method": {"name": "the phonons' Boltzmann equation with three-phonon, four-phonon and isotope scattering, and wave-like tunnelling between branches, on forces from r²SCAN+rVV10", "program": "The DFT code, phono3py 4.13 and FourPhonon 1.3, with our own scripts for the force constants", "known_error": "In our tests near 300 K, some in PBEsol, crystals that were too anharmonic for this method or had imaginary modes came out at 0.3 to 4 times the measured value."}, "notes": ["The crystal is taken as perfectly ordered, and any mixing of its elements on one kind of site, as in a solid solution, would usually lower the conductivity, and greatly if their masses differ widely.", "An element's sites are numbered in the order in which the structure lists them.", "Wavevectors q are in the reciprocal axes of the conventional cell. After ≡ comes the shortest equivalent one.", "The vibrations are calculated without spin–orbit coupling, which can shift them with such heavy atoms.", "The remaining notes are on the crystal's structure and ground state.", "Without spin–orbit coupling, the gap in r²SCAN+rVV10 of a compound of Pb, Bi or Po can be far wider than the real one, as it is in PbTe and Bi₂Te₃.", "With spin–orbit coupling a gap in r²SCAN+rVV10 is usually too narrow, so it needn't be nearer the real one than the gap without."], "caution": "Some of these results are doubtful; see the notes after them.", "structure": {"cell": {"a": 7.395, "b": 12.752, "c": 7.359, "beta": 109.4}, "sites": [["Ba", "2a", 0, 0, 0], ["Pb", "2d", 0, 0.5, 0.5], ["Pb", "4g", 0, 0.3356, 0], ["Pb", "4h", 0, 0.1687, 0.5], ["S", "4i", 0.2624, 0, 0.7511], ["S", "8j", 0.242, 0.3285, 0.7433]], "relaxed_in": "r²SCAN+rVV10", "starting_structure": "a calculated one from the Alexandria database"}, "values": {"conductivity_W_per_m_K": null}, "ground_state": {"method": "r²SCAN+rVV10", "program": "dft", "energy_above_hull_meV_per_atom": 6, "magnetic_order": "none"}, "notes_on_the_results": {"notes": ["The conductivity isn't settled, since in displacements as large as thermal motion's at 600 K the cubic forces are 33.4% of the harmonic ones, and we trust force constants of the lattice at rest only up to 30%. The fitted force constants give no imaginary phonon.", "Its phonons' widths are on average 31.1% of their frequencies, counting none as over 100%, where we trust this perturbation theory only up to 8%. Without four-phonon scattering, whose calculated rates are unsure once they are so high, the mean width would be 17.4%. The solution itself came to 0.60 W/(m K), as a mean over directions. That and the figures below may be far off, and count as no values. In our tests, crystals that were too anharmonic mostly came out at 0.4 to 0.9 times their measured conductivities, but CuI at 4 times. The force constants were fitted to the forces in 118 randomly displaced supercells, with Born charges found by perturbation theory with r²SCAN.", "By direction, the solution came to 0.62 W/(m K) along a, 0.58 along b and 0.62 along c, and its principal values are 0.58, 0.58 and 0.64. The lowest lies along b.", "The heat capacity is 1.51 MJ/(m³ K). In displacements as large as classical thermal motion's, the cubic forces are 33% of the harmonic ones. The strongest bonds set that figure, which says little of a loosely held atom. Over all the modes, most of which carry little heat, the phonons' widths are on average 31.1% of their frequencies, and would be 17.4% without four-phonon scattering. Four-phonon collisions make 41% of the scattering of those that carry the heat.", "Half of the heat is carried by phonons below 34 cm⁻¹, and nine tenths below 142, in a spectrum that reaches 255. Half is carried by free paths of over 1.1 nm, in modes that hold 2.2% of the heat capacity. Half is carried by phonons that are faster than 1.6 km/s, and half by those that live longer than 0.82 ps. These medians follow whichever modes still carry the heat, so more scattering can raise them.", "By frequency, in steps of 20 cm⁻¹ from zero, the shares of the heat are 28, 27, 7, 9, 6, 8, 5, 4 and 3%, with 4% above 180. By branch, counted from the lowest at each wavevector, the first 6 carry 26, 16, 13, 1, 1 and 0%, and the other 30 together 43%.", "These are the 8 modes with the largest shares of the heat on this mesh of 810 wavevectors, each with its number of equivalent wavevectors, its frequency, speed and lifetime, and their joint share: branch 3 at q = (0, 1/5, 0), ×2, 19 cm⁻¹, 3.5 km/s, 5.3 ps, 2.2%; branch 3 at q = (1/9, 0, 0), ×2, 17 cm⁻¹, 3.2 km/s, 5.6 ps, 1.9%; branch 2 at q = (1/9, 0, −1/9), ×2, 10 cm⁻¹, 1.5 km/s, 25 ps, 1.9%; branch 3 at q = (0, 0, 1/9), ×2, 18 cm⁻¹, 3.3 km/s, 5.0 ps, 1.8%; branch 1 at q = (0, 1/5, 1/9), ×4, 11 cm⁻¹, 1.6 km/s, 12 ps, 1.8%; branch 1 at q = (1/9, 0, −1/9), ×2, 8 cm⁻¹, 1.4 km/s, 20 ps, 1.4%; branch 2 at q = (1/9, 1/5, 0), ×4, 14 cm⁻¹, 2.7 km/s, 3.2 ps, 1.3%; branch 1 at q = (1/9, 1/5, 0), ×4, 11 cm⁻¹, 1.6 km/s, 9.0 ps, 1.3%. The modes nearest Γ also stand for the longer waves that the mesh misses, so their shares, and those of the lowest frequencies, depend on the mesh. The four-phonon rates are sampled at random, so the lifetime and share of a mode that is scattered mostly that way can be far off.", "It would be 23% higher without four-phonon scattering, the same with one isotope of each element, and the same by relaxation times, which treat every collision as resisting the flow. Tunnelling between modes gives 72% of it, or 0.43 W/(m K), which is left out of the shares of the heat above. Our own correction for the longest sound waves, which phono3py's mesh samples poorly, gives 3% of the conductivity. In grains of 100 nm, whose walls scatter every phonon, it is 0.59 W/(m K), or 98% as much. That includes 0.43 W/(m K) of tunnelling, which was calculated again with the walls' scattering added to the modes' widths. Of the heat in those grains, tunnelling aside, half is carried below 37 cm⁻¹ and nine tenths below 143, and the lowest three branches carry 53%. With tunnelling, the conductivity within such a grain is 0.61 W/(m K) along a, 0.57 along b and 0.61 along c. Tunnelling isn't calculated again for the mean values without four-phonon scattering and with one isotope of each element, but is held at 0.43 W/(m K).", "By the fitted force constants, the lowest optical mode at Γ is 45 cm⁻¹, with 100% of its kinetic energy on Pb (94% on Pb2); and the lowest mode of the waves that double the cell, at the zone-boundary point q = (1, 0, 0) ≡ (0, 1, 0), is 30 cm⁻¹, with 77% of its kinetic energy on Pb (37% on Pb3 and 31% on Pb2) and 15% on Ba. Under 40 cm⁻¹ the fit can be off by tens of cm⁻¹, and can hide a weak instability. A mode can be low because its atoms are heavy, so these shares needn't show which atom is held most loosely.", "At 600 K its phonons are strongly damped. Heat then also shifts their frequencies, which is left out, and can change the value by a third or more. This cell is nearly made up of copies of a smaller one, whose branches it folds together, so tunnelling's share isn't settled. In our test, on structures that a learned potential relaxed and with its forces, practically pure MgO, Si and AlN in cells of 16 to 64 atoms got 11 to 25% less conductivity than in their own cells, and up to 22% of it counted as tunnelling, against under 1%.", "A separate calculation of its harmonic spectrum, by frozen waves, found no imaginary mode at its own wavevectors."]}, "run_times": {"this_property": ["Drawing of randomly displaced supercells: 2 s on 4 vCPUs (Intel Xeon).", "r²SCAN+rVV10 single point, 122 runs: from 7 s (36 atoms, 2×2×2 k-mesh) to 48 s (60 atoms, 16 k-points) on 16 vCPUs, summing to 34 min.", "r²SCAN DFPT permittivity and Born charges with their ground state (12 atoms, 80 k-points, 7×7×7 k-mesh for the density and further k-points of its own for the field's response): 3.5 min on 16 vCPUs (Intel Xeon).", "phono3py and FourPhonon, phonon Boltzmann transport with three-phonon scattering and randomly sampled four-phonon processes, after a fit of force constants to given forces (12 atoms, 810 three-phonon q-points): 10 min on 16 vCPUs (AMD EPYC).", "Together these used 13 vCPU-hours."]}}